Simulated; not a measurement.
{"formula": "CaMn7O12", "space_group": "Im-3", "property": "relaxed structure and formation energy", "method": {"name": "r²SCAN+U (U = 1.7 eV on Mn)", "program": "dft", "known_error": "On oxides and halides with a U in our tests, it missed measured formation enthalpies by 0.03 eV per atom and volumes by 1% on average. Its competing phases and elements may have used any of our builds. Put on one zero, their energies agreed within 0.13 meV per atom in nine of ten, but about one magnetic run in fifty ended in another state."}, "notes": ["A learned potential took the relaxation's first steps, and DFT finished it. No distortion of lower symmetry was looked for, except any that an order of spins or orbitals brings, so the crystal may be unstable against one.", "The hull is built from a list of measured and predicted phases of these elements, in the same method. Most of those were relaxed by a learned potential and then loosely by DFT, which in a few left the potential's cell as it was.", "The energies of the metals with a U, and of O₂, F₂ and Cl₂, each have a shift that is fitted to measured formation enthalpies.", "The states at the Fermi level are averaged over about 0.1 eV.", "A label such as Mn1 counts that element's sites, in the structure's order.", "The formation energy is relative to fcc Ca, Mn's fitted energy and O₂'s fitted energy.", "r²SCAN+U can choose the wrong magnetic order, or give one to a crystal that really has none."], "caution": "Some of these results are doubtful; see the notes after them.", "values": {"formation_energy_eV_per_atom": -2.162, "energy_above_hull_meV_per_atom": 0, "band_gap_eV": 0.0, "states_at_fermi_level_per_eV_per_atom": 0.12, "unenhanced_sommerfeld_coefficient_mJ_per_K2_per_mol_of_atoms": 0.28, "density_g_per_cm3": 5.08, "volume_Å3_per_atom": 10.08, "magnetic_order": "ferromagnetic", "kind_of_order_is_decided_in_this_method": false, "net_moment_μB_per_formula_unit": 27.0, "dimensions_of_bonding": 3, "is_polar": false, "nearest_neighbours_Å": {"Mn–O": 1.93, "Ca–O": 2.64}, "neighbours": {"Ca": "12 O at 2.64 Å [CaO₁₂ icosahedron]", "Mn1": "8 O (4 at 1.93 and 4 at 2.76 Å) [MnO₄ square, angles 86 to 94°; 4 more O at 3.29 Å]", "Mn2": "6 O at 1.97 Å [MnO₆ octahedron]", "O": "4 Mn (1 at 1.93, 2 at 1.97 and 1 at 2.76 Å) and 1 Ca at 2.64 Å"}, "shortest_distances_of_other_pairs_Å": {"Ca–Mn": 3.2, "Mn–Mn": 3.2}, "lowest_mixture_of_other_formulas": [{"formula": "Mn2O3", "space_group": "Pbca", "share_of_atoms": 0.667, "formation_energy_eV_per_atom": -2.018, "structure_is_from": "the Materials Project"}, {"formula": "Ca2Mn3O8", "space_group": "C2/m", "share_of_atoms": 0.217, "formation_energy_eV_per_atom": -2.432, "structure_is_from": "the Materials Project"}, {"formula": "CaMn2O4", "space_group": "Pbcm", "share_of_atoms": 0.117, "formation_energy_eV_per_atom": -2.469}], "energy_above_that_mixture_meV_per_atom": -1}, "measured": ["Measured at 293 K, in space group R-3: a = 10.458 Å and c = 6.342 Å (Sławiński et al., Acta Crystallographica B, 2009; COD 2104445). The relaxed volume is 0.7% larger. The relaxed crystal is more symmetric than the measured one: its cell's shape differs by strains of up to 0.7%, and its atoms are displaced by up to 0.09 Å.", "The measured magnetic order is antiferromagnetic, with two coexisting incommensurate modulations, at 5 K, by neutron diffraction, on a powder, for the crystal whose published structure has space group R-3 (Johnson et al., arXiv:1110.4585, 2011).", "The measured Néel temperature is 90 K, from the magnetic susceptibility, on a single crystal, for the crystal whose published structure has space group R-3 (Johnson et al., arXiv:1110.4585, 2011).", "A real order can be non-collinear, or repeat over a longer distance than any of the few arrangements that are calculated.", "Measured on CaMn7O12 (R-3): volume 10.01 Å³/atom (250 K, diffraction).", "Measured on CaMn7O12 (R-3): volume 9.98 Å³/atom (diffraction)."], "structure": {"cell": {"a": 7.388}, "sites": [["Ca", "2a", 0, 0, 0], ["Mn", "6b", 0, 0.5, 0.5], ["Mn", "8c", 0.25, 0.25, 0.25], ["O", "24g", 0, 0.1785, 0.3089]], "relaxed_in": "r²SCAN+U (U = 1.7 eV on Mn)", "before_relaxation": {"source": "a calculated one from the Materials Project", "space_group": "P-1", "cell": {"a": 7.432, "b": 7.436, "c": 7.636, "alpha": 89.91, "beta": 89.88, "gamma": 89.83}, "sites": [["Ca", "2i", 0.2485, 0.2467, 0.2495], ["Mn", "1a", 0, 0, 0], ["Mn", "1b", 0, 0, 0.5], ["Mn", "1c", 0, 0.5, 0], ["Mn", "1d", 0.5, 0, 0], ["Mn", "1e", 0.5, 0.5, 0], ["Mn", "1f", 0.5, 0, 0.5], ["Mn", "1g", 0, 0.5, 0.5], ["Mn", "1h", 0.5, 0.5, 0.5], ["Mn", "2i", 0.2489, 0.754, 0.7481], ["Mn", "2i", 0.2506, 0.2576, 0.7513], ["Mn", "2i", 0.2515, 0.7512, 0.2511], ["O", "2i", 0.0571, 0.9277, 0.7333], ["O", "2i", 0.0602, 0.5744, 0.7656], ["O", "2i", 0.0712, 0.2643, 0.9349], ["O", "2i", 0.0745, 0.2482, 0.558], ["O", "2i", 0.2362, 0.9384, 0.4257], ["O", "2i", 0.2482, 0.558, 0.0732], ["O", "2i", 0.2509, 0.5557, 0.4269], ["O", "2i", 0.265, 0.9433, 0.0811], ["O", "2i", 0.4271, 0.2501, 0.9447], ["O", "2i", 0.4317, 0.2652, 0.5696], ["O", "2i", 0.4327, 0.935, 0.7674], ["O", "2i", 0.4434, 0.5798, 0.7333]]}}, "notes_on_the_results": {"notes": ["The crystal's relaxation began in space group P-1 with 40 atoms in the primitive cell, and ended within 0.03 Å of the higher symmetry of space group Im-3.", "Through its 12 O, Ca shares faces with 8 Mn, edges with 6 Mn, and corners with 12 Mn. Through its 8 O, Mn1 shares edges with 2 Ca and 12 Mn, and corners with 4 Ca. Through its 6 O, Mn2 shares faces with 2 Ca, edges with 6 Mn, and corners with 6 Mn (Mn–O–Mn 139°).", "No other structure of this formula was found to lie lower.", "The relaxed crystal is itself among the listed phases, one from the Materials Project, and the Materials Project or the COD lists a sample in its space group.", "Occupations of the d shells' natural orbitals, out of 1 for each spin, with U = 1.7 eV on Mn: Mn2, majority 1.00, 0.99 × 2, 0.70 × 2 and minority 0.21 × 2, 0.09, 0.07 × 2; Mn1, majority 0.99 × 3, 0.98, 0.55 and minority 0.25, 0.09, 0.08, 0.05 × 2.", "The electrons with a U may settle in several states, and this is the lowest that a search found in this cell.", "Its Fermi level lies about 1.0 eV above a gap of about 0.5 eV, with 3 electrons between them for every 20 atoms.", "The crystal comes out as a metal with its U, which suits insulators: a U favours moments, and an order of charges or orbitals that would open a gap can be missed."]}, "run_times": {"relaxation_and_ground_state": ["The learned potential PET-OMat, first guess at the structure, which DFT may not use (40 atoms): 9 s on 4 vCPUs (AMD EPYC).", "r²SCAN+U single point, 32 runs (spin-polarised): from 10 s (40 atoms, 16 k-points, light settings) to 7.2 min (40 atoms, 90 k-points, light settings) on 16 vCPUs, summing to 45 min.", "r²SCAN+U search for the lowest filling of the orbitals, 2 runs (40 atoms, 8 k-points, spin-polarised, light settings): 81 s to 2.8 min each on 4 vCPUs (Intel Xeon).", "r²SCAN+U relaxation, 10 runs (40 atoms, spin-polarised): from 3.3 min (96 k-points, 8 steps) to 11 min (96 k-points, 25 steps) on 16 vCPUs (Intel Xeon), summing to 76 min.", "r²SCAN+U single point (40 atoms, 90 k-points, spin-polarised, light settings): 2.9 min on 16 vCPUs (Intel Xeon).", "r²SCAN+U single point with band energies, 2 runs (20 atoms, 500 k-points, spin-polarised): 28 s (bands at 16 k-points) and 64 s (bands at 228 k-points) on 16 vCPUs (Intel Xeon).", "Together these used 34 vCPU-hours."]}}